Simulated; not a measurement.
{"material": "amorphous SiO₂/largely crystalline HfO₂ with an oxide layer of 50% La and 50% Lu, at 3.6×10¹⁴ cations/cm²", "family": "thinner and thicker dipole layers between amorphous silica and largely crystalline hafnia", "design": {"dopant": "Lu", "codopant": "La", "share": 50, "cations": 4}, "added_cations_1e14_per_cm2": {"La": 1.81, "Lu": 1.81}, "method": "Learned potentials made this structure. NEP89 quenched the two films, and PET-MAD relaxed them, and then, with every mass set to 25 u, melted the middle of the stack at 5000 K, held it at 3200 K for 4.5 ps, cooled it to 1400 K in 9 ps and then to 100 K, and relaxed it. r²SCAN at 500 eV (PAW, Γ point, dipole correction) then relaxed it for up to 12 steps, towards 0.12 eV/Å. Atoms tagged 0 stayed where the potentials put them, and those tagged 2 moved as one body. The undoped stacks' and crystalline oxides' values were calculated beforehand in the DFT code, with the same PAW files. A threshold shift is the vacuum step of a blank, which is the same stack with a layer of HfO₂, less this stack's. The blank's layer has as many cations as this one. What HSE06 adds to the blank is taken from a blank with eight. No cell was tested for whether bonds still join the silica to the hafnia.", "check_against_measurements": "At this dose the method failed its check. With La, Al and Y, mean shifts from the blank were 0.165 V off, where predicting no shift gives 0.166, though the three came out in the measured order. From the stack with no layer, which wasn't the check's zero, they were 0.05 V off. The measured values were interpolated or scaled from other doses, and the other elements and quantities are unchecked at this one. Measured with La alone, in other stacks: −55 mV for each 10¹⁴/cm² (Suarez-Segovia et al., IEEE Electron Device Letters), and −0.35 V from a cap of unknown dose (Sato et al., VLSI Symposium 2008). No measured shift was compared for Lu.", "limits": "There is no silicon channel, gate metal or fixed charge, and the layer was put at the interface by hand. The potentials have no explicit long-range electrostatics. PET-MAD's energies favour large dipoles more than r²SCAN's do, so it probably exaggerates differences between layers. The slab's free faces can set its gap. The melt's height is fixed by an assumed volume for each oxide, which the added thickness mostly repeats.", "note": "This is one small glass. Its step scatters from glass to glass by 0.6 to 1.2 V, depending on the layer, so only the mean of many is a prediction. A state's shares are as the DFT code divides it among the atoms, and another division would give other shares.", "zero_of_the_shifts": "The blank only adds HfO₂ to HfO₂, which should shift nothing, yet its vacuum step lies 0.21 ± 0.05 V from that of the stack with no layer, for an unknown cause. So the zero of these shifts is unsure by about that much, and those from the blank were mostly more negative than the measured ones.", "threshold_shift_of_all_cells_V": {"mean": -0.319, "standard_error": 0.07, "cells": 128, "mean_from_the_stack_with_no_layer": -0.106}, "r2SCAN": {"vacuum_step_hafnia_less_silica_eV": -0.561, "slab_gap_eV": 3.993, "highest_filled_state_shares": {"O": 0.94, "Si": 0.0, "Hf": 0.05, "La": 0.0, "Lu": 0.0}, "lowest_empty_state_shares": {"O": 0.64, "Si": 0.08, "Hf": 0.06, "La": 0.09, "Lu": 0.12}, "threshold_shift_V": -0.868, "largest_force_left_eV_per_angstrom": 0.112, "dopants": {"La": {"effective_coordination_number": 3.75, "oxygen_bond_angstrom": 2.329, "share_of_its_oxygens_on_Si": 0.44, "share_of_its_oxygens_on_Hf": 0.56}, "Lu": {"effective_coordination_number": 4.32, "oxygen_bond_angstrom": 2.125, "share_of_its_oxygens_on_Si": 0.25, "share_of_its_oxygens_on_Hf": 0.62}}, "Si_O_Si_bridges": 45, "oxygens_on_one_Si": 6, "O_O_bonds": 0}, "structure_from_the_learned_potentials": {"cell_angstrom": [10.5, 10.5, 28.0], "elements": "O O O O O Si Si O O O O O O O Si O O Si O O O Si Si Si Si O O Si O O O Si O Si O O O O O O O Si O O O Si O Si O O Si Si O O Si O Si O O Si Si O O O Si O Si O O Si O Si O O O O Hf Hf O Hf Hf O O O O O O O O Hf O O Hf Hf O Hf O Hf Hf O O O Hf O Hf Hf O Hf O Hf O O O O Hf O Hf Hf O Hf O Hf O Hf O O O O O O O O O O O O O O O Hf Hf Hf O O O O La O Lu O O La Lu O", "tags": "0001000011000001111000010111010011111001001001101011111011010011100111102112122122111112222121222111112112221121221212221112111222121122212121121111111111", "positions_angstrom": [[8.595, 2.858, 5.256], [7.49, 2.323, 7.566], [4.572, 2.184, 7.851], [5.431, 6.92, 11.955], [8.938, 7.068, 8.508], [7.246, 3.088, 6.157], [4.482, 1.883, 6.261], [7.182, 4.684, 6.44], [8.191, 3.281, 11.981], [3.432, 0.506, 9.799], [0.291, 10.341, 7.921], [3.583, 8.041, 5.804], [9.866, 8.601, 6.214], [5.073, 6.066, 6.368], [10.054, 2.414, 5.858], [10.17, 4.842, 11.801], [3.621, 5.144, 9.83], [4.497, 1.745, 9.477], [7.381, 2.576, 15.686], [5.875, 2.416, 5.577], [7.478, 7.368, 6.406], [3.532, 6.531, 6.408], [8.811, 2.454, 8.488], [5.871, 8.26, 11.216], [6.568, 6.095, 6.943], [8.992, 3.691, 9.51], [2.255, 8.677, 10.406], [3.666, 4.226, 11.152], [2.935, 6.519, 7.929], [1.327, 6.956, 12.135], [10.207, 0.818, 5.52], [3.209, 9.513, 6.392], [6.817, 5.396, 13.8], [9.942, 9.912, 11.804], [8.741, 9.222, 12.642], [3.644, 2.738, 10.544], [8.946, 1.127, 9.367], [2.65, 5.409, 5.594], [6.499, 6.269, 8.564], [5.784, 1.445, 10.341], [4.184, 0.282, 6.016], [2.167, 3.931, 6.136], [1.084, 5.614, 9.806], [8.343, 9.506, 8.033], [10.048, 2.59, 7.468], [7.701, 6.759, 9.539], [4.924, 4.45, 12.123], [9.527, 10.202, 8.93], [7.985, 5.681, 10.701], [0.786, 3.398, 5.432], [5.455, 5.719, 13.049], [1.978, 8.461, 12.002], [9.903, 9.406, 10.269], [3.225, 8.783, 12.933], [1.099, 5.523, 11.441], [2.064, 4.099, 7.77], [3.41, 9.411, 9.561], [0.841, 9.522, 12.444], [1.741, 9.798, 5.796], [8.849, 4.357, 10.96], [8.673, 8.107, 7.238], [3.147, 9.31, 7.994], [2.271, 4.518, 11.964], [4.802, 8.828, 10.162], [7.417, 9.85, 13.304], [3.262, 2.797, 5.731], [2.335, 5.307, 8.841], [7.233, 8.062, 10.373], [7.333, 0.975, 12.92], [8.679, 1.902, 12.658], [9.749, 1.022, 11.841], [0.245, 10.005, 6.33], [3.883, 2.758, 22.677], [7.499, 9.823, 14.901], [10.269, 2.824, 19.126], [1.441, 2.757, 22.738], [8.909, 1.209, 18.715], [2.59, 4.506, 22.312], [9.091, 8.006, 20.723], [8.787, 0.836, 15.561], [0.002, 6.256, 21.213], [9.131, 9.761, 22.674], [2.569, 6.211, 18.524], [9.928, 9.842, 18.933], [4.873, 7.718, 16.899], [4.929, 9.696, 18.782], [2.319, 9.672, 18.792], [9.131, 2.761, 22.676], [6.689, 2.758, 22.731], [2.59, 1.006, 22.311], [6.37, 1.009, 20.912], [4.123, 2.42, 13.961], [7.836, 4.508, 22.305], [3.595, 4.516, 18.563], [1.441, 9.755, 22.736], [0.004, 2.758, 21.207], [9.093, 1.015, 20.72], [1.074, 2.827, 17.439], [3.487, 0.944, 18.568], [10.36, 10.187, 15.383], [10.236, 6.207, 19.117], [5.092, 4.416, 16.966], [2.59, 8.005, 22.313], [2.019, 1.044, 17.094], [6.36, 6.399, 17.622], [5.252, 6.259, 21.203], [6.366, 4.509, 20.914], [7.837, 8.007, 22.305], [6.126, 9.313, 12.465], [5.904, 9.711, 16.867], [3.843, 1.009, 20.726], [2.495, 4.033, 16.647], [6.69, 6.259, 22.729], [3.883, 9.761, 22.683], [0.876, 9.63, 17.028], [3.842, 8.012, 20.726], [3.418, 7.984, 18.46], [7.84, 1.009, 22.303], [1.118, 1.007, 20.922], [0.006, 9.756, 21.207], [10.241, 7.994, 17.071], [9.023, 4.647, 18.556], [4.995, 2.782, 19.084], [5.252, 2.758, 21.204], [7.734, 2.894, 18.704], [5.032, 6.176, 19.084], [2.451, 2.814, 18.932], [1.116, 4.509, 20.926], [1.443, 6.256, 22.744], [3.886, 6.259, 22.68], [9.958, 1.491, 17.059], [6.691, 9.759, 22.731], [7.753, 6.266, 19.036], [7.328, 8.23, 17.469], [9.088, 4.514, 20.721], [3.839, 4.512, 20.723], [9.131, 6.258, 22.685], [4.947, 1.154, 17.09], [1.118, 8.003, 20.924], [9.081, 7.866, 18.589], [5.252, 9.759, 21.208], [6.25, 2.692, 17.369], [7.636, 5.0, 16.92], [6.368, 8.009, 20.914], [10.125, 4.212, 16.871], [9.362, 2.208, 14.085], [8.6, 4.43, 14.978], [4.937, 9.728, 15.15], [3.736, 8.107, 14.934], [7.537, 0.517, 17.358], [2.419, 8.468, 16.522], [4.636, 1.006, 12.52], [3.912, 4.077, 15.159], [4.29, 6.004, 14.195]]}, "structure_after_r2SCAN": {"cell_angstrom": [10.5, 10.5, 28.0], "elements": "O O O O O Si Si O O O O O O O Si O O Si O O O Si Si Si Si O O Si O O O Si O Si O O O O O O O Si O O O Si O Si O O Si Si O O Si O Si O O Si Si O O O Si O Si O O Si O Si O O O O Hf Hf O Hf Hf O O O O O O O O Hf O O Hf Hf O Hf O Hf Hf O O O Hf O Hf Hf O Hf O Hf O O O O Hf O Hf Hf O Hf O Hf O Hf O O O O O O O O O O O O O O O Hf Hf Hf O O O O La O Lu O O La Lu O", "tags": "0001000011000001111000010111010011111001001001101011111011010011100111102112122122111112222121222111112112221121221212221112111222121122212121121111111111", "positions_angstrom": [[8.595, 2.858, 5.256], [7.49, 2.323, 7.566], [4.572, 2.184, 7.851], [5.262, 7.003, 11.75], [8.938, 7.068, 8.508], [7.246, 3.088, 6.157], [4.482, 1.883, 6.261], [7.182, 4.684, 6.44], [8.13, 3.282, 11.881], [3.293, 0.579, 9.77], [0.291, 10.341, 7.921], [3.583, 8.041, 5.804], [9.866, 8.601, 6.214], [5.073, 6.066, 6.368], [10.054, 2.414, 5.858], [10.142, 4.845, 11.768], [3.588, 5.161, 9.867], [4.485, 1.721, 9.501], [7.054, 2.669, 15.425], [5.875, 2.416, 5.577], [7.478, 7.368, 6.406], [3.532, 6.531, 6.408], [8.811, 2.454, 8.488], [5.811, 8.353, 11.104], [6.568, 6.095, 6.943], [8.976, 3.735, 9.459], [2.16, 8.699, 10.308], [3.655, 4.232, 11.182], [2.935, 6.519, 7.929], [1.324, 6.959, 12.1], [10.207, 0.818, 5.52], [3.209, 9.513, 6.392], [6.696, 5.812, 13.72], [9.879, 9.908, 11.812], [8.676, 9.182, 12.612], [3.703, 2.767, 10.565], [8.965, 1.137, 9.373], [2.65, 5.409, 5.594], [6.499, 6.269, 8.564], [5.744, 1.299, 10.338], [4.184, 0.282, 6.016], [2.167, 3.931, 6.136], [1.064, 5.612, 9.784], [8.343, 9.506, 8.033], [10.048, 2.59, 7.468], [7.687, 6.793, 9.532], [4.862, 4.548, 12.202], [9.527, 10.202, 8.93], [7.976, 5.726, 10.703], [0.786, 3.398, 5.432], [5.311, 5.943, 12.97], [1.909, 8.483, 11.891], [9.867, 9.404, 10.275], [3.19, 8.904, 12.74], [1.076, 5.52, 11.413], [2.064, 4.099, 7.77], [3.337, 9.49, 9.544], [0.771, 9.483, 12.442], [1.741, 9.798, 5.796], [8.82, 4.385, 10.912], [8.673, 8.107, 7.238], [3.147, 9.31, 7.994], [2.234, 4.516, 11.98], [4.753, 8.941, 10.075], [7.356, 9.818, 13.262], [3.262, 2.797, 5.731], [2.335, 5.307, 8.841], [7.194, 8.115, 10.31], [7.443, 0.98, 13.059], [8.701, 1.968, 12.63], [9.744, 1.026, 11.855], [0.245, 10.005, 6.33], [3.537, 2.978, 22.428], [7.253, 9.767, 14.852], [9.937, 3.032, 18.875], [1.096, 2.977, 22.489], [8.593, 1.405, 18.476], [2.245, 4.727, 22.063], [8.745, 8.226, 20.474], [8.458, 0.977, 15.355], [-0.343, 6.476, 20.964], [8.786, 9.982, 22.425], [2.246, 6.469, 18.299], [9.637, 10.047, 18.712], [4.58, 7.978, 16.666], [4.626, 9.917, 18.556], [2.011, 9.929, 18.554], [8.785, 2.981, 22.427], [6.344, 2.979, 22.482], [2.244, 1.226, 22.062], [6.025, 1.229, 20.664], [3.738, 2.511, 13.875], [7.491, 4.728, 22.056], [3.235, 4.758, 18.308], [1.096, 9.975, 22.488], [-0.342, 2.978, 20.959], [8.748, 1.235, 20.471], [0.738, 3.019, 17.192], [3.2, 1.194, 18.308], [10.057, 10.374, 15.114], [9.892, 6.408, 18.862], [4.665, 4.635, 16.664], [2.244, 8.225, 22.065], [1.744, 1.282, 16.822], [6.034, 6.598, 17.375], [4.907, 6.479, 20.954], [6.021, 4.729, 20.665], [7.492, 8.228, 22.057], [6.086, 9.367, 12.37], [5.632, 9.934, 16.648], [3.497, 1.229, 20.477], [2.077, 4.302, 16.38], [6.345, 6.479, 22.48], [3.538, 9.981, 22.434], [0.548, 9.874, 16.796], [3.496, 8.233, 20.478], [3.1, 8.24, 18.248], [7.494, 1.229, 22.054], [0.773, 1.228, 20.673], [-0.34, 9.976, 20.958], [9.929, 8.241, 16.834], [8.668, 4.83, 18.341], [4.656, 3.035, 18.812], [4.907, 2.978, 20.956], [7.397, 3.058, 18.467], [4.709, 6.389, 18.819], [2.116, 3.046, 18.668], [0.771, 4.729, 20.677], [1.098, 6.476, 22.495], [3.54, 6.479, 22.431], [9.659, 1.654, 16.822], [6.346, 9.979, 22.482], [7.426, 6.454, 18.762], [7.003, 8.419, 17.284], [8.742, 4.734, 20.472], [3.494, 4.733, 20.475], [8.786, 6.478, 22.436], [4.701, 1.37, 16.868], [0.773, 8.223, 20.676], [8.77, 8.077, 18.352], [4.906, 9.98, 20.959], [5.929, 3.012, 17.11], [7.183, 5.026, 16.745], [6.023, 8.23, 20.666], [9.761, 4.418, 16.649], [9.317, 2.44, 14.031], [8.331, 4.553, 14.795], [4.643, 10.004, 14.868], [3.481, 8.284, 14.8], [7.281, 0.632, 17.142], [2.107, 8.707, 16.3], [4.37, 0.878, 12.746], [3.467, 4.28, 14.867], [4.094, 6.238, 14.045]]}, "run_times": ["melt and quench of 2 cells with the learned potential PET-MAD, 64 runs (154 atoms): 2,233 to 4,545 s each on 4 vCPUs (AMD EPYC, Intel Xeon).", "r²SCAN relaxation, 128 runs (154 atoms): 103 to 852 s each on 16 vCPUs (AMD EPYC, Intel Xeon).", "HSE06 single point, 4 runs (154 atoms): 422 to 694 s each on 16 vCPUs (AMD EPYC)."]}